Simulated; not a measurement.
{"formula": "Na2PbOsO6", "space_group": "C2/m", "property": "refractive index and optical absorption", "method": {"name": "r²SCAN by independent particles, moved to HSE06's gap, without excitons, local fields, phonons or spin–orbit coupling", "program": "dft"}, "notes": ["The onsets share the error of HSE06's gap. In our tests on 13 compounds of Ru, Rh or Os without moments, to which it gave under 2.3 eV, HSE06's gap was always wider than the measured one, by 0.35 eV on average.", "Coordinates of k are in the reciprocal axes of the conventional cell."], "caution": "Some of these results are doubtful; see the notes after them.", "values": {"refractive_index_at_long_wavelengths": 3.75, "electronic_permittivity": 14.1, "refractive_index_at_589_nm": 2.13, "refractive_index_at_589_nm_by_polarisation": {"at 54° from c": 1.82, "along b": 2.21, "at 21° from a": 2.33}, "birefringence_at_long_wavelengths": 0.294, "birefringence_at_589_nm": 0.518, "abbe_number": null, "onset_of_direct_absorption_at_1_per_μm_eV": 0.68, "onset_above_band_gap_eV": 0.21, "onset_of_direct_absorption_at_10_per_μm_eV": 0.91, "direct_absorption_at_589_nm_per_μm": 10, "efficiency_of_an_ideal_solar_cell_0.5_μm_thick_by_direct_absorption_percent": 11.8}, "structure": {"cell": {"a": 9.723, "b": 5.822, "c": 5.753, "beta": 123.3}, "sites": [["Na", "4i", 0.246, 0, 0.7143], ["Pb", "2a", 0, 0, 0], ["Os", "2d", 0, 0.5, 0.5], ["O", "4i", 0.2977, 0, 0.1597], ["O", "8j", 0.0764, 0.2759, 0.37]], "relaxed_in": "r²SCAN", "starting_structure": "a calculated one from the Alexandria database"}, "ground_state": {"method": "r²SCAN", "program": "dft", "energy_above_hull_meV_per_atom": 71, "magnetic_order": "none"}, "notes_on_the_results": {"notes": ["The shift to HSE06's gap, of 0.41 eV, is probably set by d or f levels. It would then be false for the other transitions, and this spectrum far from the real one.", "Every transition is moved up by 0.41 eV, which makes the least direct gap 0.68 eV, as in HSE06. The band gap in HSE06 is 0.47 eV, and without phonons nothing is absorbed between the two.", "The transition across r²SCAN's least direct gap, at the zone-boundary point k = (0, 0, 0.5), is allowed: its Kane energy 2|p|²/m is 1.21 eV, as a mean over polarisations.", "The polarisations' onsets lie close together: their spread, from where one reaches 1 per μm to where all do, is 0.03 eV.", "Up to 8 eV, the mean ε₂, smoothed by 0.1 eV, has peaks of 16 at 1.3 eV, 13 at 2.9 eV, 2.9 at 5.6 eV and 4.4 at 6.8 eV.", "Light of 589 nm lies above the direct gap, so the index there is the real part of a complex one, which we haven't tested and which can change fast with the wavelength. The mean index rises by 1.4498 from 656 to 486 nm, for an Abbe number of 0.8, which doesn't count, since the crystal absorbs at or near those wavelengths.", "Sunlight (AM1.5G) offers 66.8 mA/cm² above the band gap of 0.47 eV, of which a film 500 nm thick on a mirror, with no reflection at its front, absorbs 60.9 by direct transitions. With only the radiative loss of a perfect absorber with that gap, a film's efficiency would be 11.8%. That is as uncertain as the absorption near the edge.", "The shift exceeds the gap that it corrects, so the strength of the absorption near the edge is uncertain.", "Where absorption is strong near so narrow a direct gap, a small error in that gap changes the index greatly, even at long wavelengths. So the index, the permittivity and any birefringence may be far off.", "Spin–orbit coupling, which is left out, narrows the least direct gap by 0.15 eV, and may move the onsets by as much. A solar cell's efficiency could be far from this one.", "Spin–orbit coupling may invert these bands, which would make this spectrum's edge false.", "The remaining notes are on the crystal's structure and ground state.", "In r²SCAN, a gap as narrow as this crystal's is often half the real one, or less."], "on_the_method": {"known_error": "In our test on pyrite, in which so large a shift was set by d levels, this method put the edge of absorption over 1 eV too high."}}, "run_times": {"this_property": ["HSE06 single point with band energies, 2 runs (10 atoms, 5×5×5 k-mesh): 24 s (bands at 5 k-points) and 26 s (bands at 7 k-points) on 16 vCPUs (Intel Xeon).", "HSE06 single point (10 atoms, 5×5×5 k-mesh): 19 s on 16 vCPUs (Intel Xeon).", "r²SCAN single point with independent-particle optics (10 atoms, 252 k-points, 78 bands, k·p interpolation between the k-points): 2.4 min on 4 vCPUs (Intel Xeon).", "r²SCAN single point with independent-particle optics (10 atoms, 252 k-points, 1 k-point for the optics, 18 empty bands): 25 s on 4 vCPUs (Intel Xeon).", "Together these used 30 vCPU-minutes."]}}